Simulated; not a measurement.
{"formula": "NiCu5", "space_group": "Amm2", "property": "Bader charges", "method": {"name": "r²SCAN, with Bader's analysis of the density", "program": "our DFT code", "known_error": "In our tests on over 100 crystals, our DFT code's and VASP's mean charges of an element differed by 0.01 e in the median, and by about 0.3 e at most, in perchlorates, where our DFT code's match a calculation with all the electrons."}, "notes": ["A Bader charge is not an oxidation state: in a salt it's usually smaller, and in an alloy it also counts how the atoms share the space.", "Our own script averages the atoms' charges, and gives any maximum of the density on a bond between two like atoms of a non-metal or metalloid to those atoms.", "Electrons between the atoms, as in an electride, count as an atom's unless the density has a maximum there."], "caution": "The crystal's structure or ground state is in some doubt; see the notes after the results.", "values": {"mean_charges_e": {"Ni": -0.08, "Cu": 0.02}, "mean_basin_volumes_Å3": {"Ni": 11.4, "Cu": 11.2}}, "structure": {"cell": {"a": 4.124, "b": 2.521, "c": 12.984}, "sites": [["Ni", "2a", 0, 0, 0], ["Cu", "2a", 0, 0, 0.334], ["Cu", "2a", 0, 0, 0.6646], ["Cu", "2b", 0.5, 0, 0.221], ["Cu", "2b", 0.5, 0, 0.5531], ["Cu", "2b", 0.5, 0, 0.8886]], "relaxed_in": "r²SCAN", "starting_structure": "a calculated one from the Alexandria database"}, "ground_state": {"method": "r²SCAN", "program": "our DFT code", "energy_above_hull_meV_per_atom": 29, "magnetic_order": "none"}, "notes_on_the_results": {"notes": ["The remaining notes are on the crystal's structure and ground state.", "Another structure of this formula, one from Alexandria in space group Cmmm, lies 15 meV per atom below the crystal."]}, "run_times": {"this_property": ["Our DFT code, r²SCAN single point with Bader charges (6 atoms, 1,280 k-points): 82 s on 4 vCPUs (Intel Xeon)."]}}